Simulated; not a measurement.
{"formula": "La4SiTeS2", "space_group": "P2/m", "property": "Bader charges", "method": {"name": "r²SCAN+rVV10, with Bader's analysis of the density", "program": "our DFT code", "known_error": "In our tests on over 100 crystals, our DFT code's and VASP's mean charges of an element differed by 0.01 e in the median, and by about 0.3 e at most, in perchlorates, where our DFT code's match a calculation with all the electrons."}, "notes": ["Sites are numbered by element in the order of the structure's list, and are given only where an element's atoms differ by 0.05 e or more.", "A Bader charge is not an oxidation state: in a salt it's usually smaller, and in an alloy it also counts how the atoms share the space.", "Our own script averages the atoms' charges, and gives any maximum of the density on a bond between two like atoms of a non-metal or metalloid to those atoms.", "Electrons between the atoms, as in an electride, count as an atom's unless the density has a maximum there.", "The values leave out spin–orbit coupling."], "structure": {"cell": {"a": 7.409, "b": 4.323, "c": 7.591, "beta": 109.3}, "sites": [["La", "2m", 0.2675, 0, 0.7717], ["La", "2n", 0.2565, 0.5, 0.2392], ["Si", "1a", 0, 0, 0], ["Te", "1f", 0, 0.5, 0.5], ["S", "1e", 0.5, 0.5, 0], ["S", "1g", 0.5, 0, 0.5]], "relaxed_in": "r²SCAN+rVV10", "starting_structure": "a calculated one from the Alexandria database"}, "values": {"mean_charges_e": {"La": 1.57, "Si": -1.9, "Te": -1.36, "S": -1.51}, "charges_of_unlike_sites_e": {"S1": -1.54, "S2": -1.47}, "mean_basin_volumes_Å3": {"La": 23.5, "Si": 36.0, "Te": 39.6, "S": 29.9}}, "ground_state": {"method": "r²SCAN+rVV10", "program": "our DFT code", "energy_above_hull_meV_per_atom": 48, "magnetic_order": "none"}, "run_times": {"this_property": ["Our DFT code, r²SCAN+rVV10 single point with Bader charges (8 atoms, 384 k-points): 18 s on 16 vCPUs (AMD EPYC)."]}}